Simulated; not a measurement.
{"formula": "Sr2AuP", "space_group": "P2_1/m", "property": "Mössbauer parameters", "of": {"nucleus": "197Au"}, "method": {"name": "r²SCAN+rVV10", "program": "dft", "known_error": "Those of linear gold(I) were 11 to 38% too small, and those of square-planar gold(III) up to 1.9 mm/s off, most of all where the measured one is near zero."}, "notes": ["Spin–orbit coupling is left out, which can move the gradients at and beside Au. In our tests it moved some heavy elements' by next to nothing, and Bi's in Bi₂Se₃ by over half.", "The line was fitted to shifts from −1.47 to +2.45 mm/s, so one outside that range may be further off."], "caution": "The crystal's structure or ground state is in some doubt; see the notes after the results.", "values": {"sites": {"Au": {"isomer_shift_mm_per_s": null, "quadrupole_splitting_mm_per_s": 2.88, "Vzz_1e21_V_per_m2": 26.6, "asymmetry": 0.36, "Vzz_axis": "along c"}}}, "structure": {"cell": {"a": 6.126, "b": 4.659, "c": 8.18, "beta": 109.82}, "sites": [["Sr", "2e", 0.2263, 0.25, 0.4338], ["Sr", "2e", 0.2398, 0.25, 0.9323], ["Au", "2e", 0.6841, 0.25, 0.7945], ["P", "2e", 0.6745, 0.25, 0.295]], "relaxed_in": "r²SCAN+rVV10", "starting_structure": "a calculated one from the Alexandria database"}, "ground_state": {"method": "r²SCAN+rVV10", "program": "dft", "energy_above_hull_meV_per_atom": 37, "magnetic_order": "none"}, "notes_on_the_results": {"notes": ["The parameters are for atoms at rest. Velocities are for the γ ray of 77.3 keV. The splitting has the sign of eQVzz, for the ground level's tabulated quadrupole moment Q of +547 mb (Stone, IAEA, INDC(NDS)-0833, 2021).", "At Au the isomer shift comes out as +8.06 mm/s.", "By Löwdin's projections in the DFT code, Au's d orbitals hold 9.69 electrons, and dxy + dx²−y² − (dxz + dyz)/2 − dz² is −0.01, with z along the axis of Vzz. These counts move charge from anions to cations, so they compare only between sites with like neighbours, and to about 0.03 electron. A positive imbalance makes Vzz more positive, but uneven p orbitals, which aren't counted, often outweigh it.", "The isomer shift is against a source in Pt, from the density at the nucleus by a straight line that is fitted to the measured shifts of 12 sites. It misses those by nearly a fifth of their range, so the shift isn't given as a value.", "The remaining notes are on the crystal's structure and ground state.", "An estimate puts this formula's other structure higher. It rests on a stored DFT result in the DFT code's r²SCAN, shifted by a fit to the scale of the DFT code's r²SCAN+rVV10. Only the shift depends on a structure that a learned potential relaxed.", "At its size, the gap in r²SCAN+rVV10 is typically 20 to 40% too narrow, by our tests, and can be under half the real one."]}, "run_times": {"this_property": ["r²SCAN+rVV10 single point with electric field gradients (8 atoms, 200 k-points): 13 s on 4 vCPUs (Intel Xeon).", "r²SCAN+rVV10 single point (8 atoms, 200 k-points): 26 s on 4 vCPUs (AMD EPYC).", "Together these used 2.6 vCPU-minutes."]}}